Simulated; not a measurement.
{"formula": "AlNSBr3", "space_group": "P2_1/c", "property": "refractive index and optical absorption", "method": {"name": "r²SCAN+rVV10 by independent particles, moved to HSE06's gap, without excitons, local fields, phonons or spin–orbit coupling", "program": "dft", "known_error": "In our tests on three crystals of molecules or rare-gas atoms the refractive index was 6 to 9% too high, partly because their relaxed cells are denser than the measured ones."}, "notes": ["Local fields, which are strong in a molecule or a molecular ion, would lower the index most along its bonds, and can halve the birefringence.", "The onsets rest on HSE06's gap, which is too narrow in such crystals, and leave out excitons, which lower a real edge and so take back much of that error, or reverse it. In our two tests, that gap lay 0.3 and 0.4 eV above the measured edge of absorption."], "caution": "The crystal's structure or ground state is in some doubt; see the notes after the results.", "structure": {"cell": {"a": 7.477, "b": 9.807, "c": 9.728, "beta": 115.3}, "sites": [["Al", "4e", 0.2273, 0.1296, 0.3391], ["N", "4e", 0.0985, 0.0441, 0.4524], ["S", "4e", 0.145, 0.5304, 0.1173], ["Br", "4e", 0.0642, 0.6691, 0.3726], ["Br", "4e", 0.3733, 0.1743, 0.9538], ["Br", "4e", 0.4115, 0.5334, 0.7903]], "relaxed_in": "r²SCAN+rVV10", "starting_structure": "a measured one from the Crystallography Open Database"}, "values": {"refractive_index_at_long_wavelengths": 1.96, "electronic_permittivity": 3.83, "refractive_index_at_589_nm": 2.07, "refractive_index_at_589_nm_by_polarisation": {"along b": 1.9, "at 31° from a": 2.06, "at 57° from c": 2.24}, "birefringence_at_long_wavelengths": 0.243, "birefringence_at_589_nm": 0.344, "abbe_number": null, "onset_of_direct_absorption_at_1_per_μm_eV": 2.76, "onset_above_band_gap_eV": 0.1, "onset_of_direct_absorption_at_10_per_μm_eV": 2.83, "direct_absorption_at_589_nm_per_μm": 0, "efficiency_of_an_ideal_solar_cell_0.5_μm_thick_by_direct_absorption_percent": 7.6}, "ground_state": {"method": "r²SCAN+rVV10", "program": "dft", "energy_above_hull_meV_per_atom": 146, "magnetic_order": "none"}, "notes_on_the_results": {"notes": ["Every transition is moved up by 0.70 eV, which makes the least direct gap 2.69 eV, as in HSE06. The band gap in HSE06 is 2.66 eV, and without phonons nothing is absorbed between the two.", "The transition across r²SCAN+rVV10's least direct gap, at Γ, is forbidden or nearly so: its Kane energy 2|p|²/m is under 0.01 eV. The first transition at that point whose mean Kane energy is 1 eV or more lies 1.91 eV higher.", "The polarisations' onsets lie close together: their spread, from where one reaches 1 per μm to where all do, is 0.05 eV.", "Up to 10 eV, the mean ε₂, smoothed by 0.1 eV, has peaks of 1.8 at 2.9 eV, 3.7 at 4.6 eV, 3.3 at 7.5 eV and 4.7 at 9.4 eV.", "The mean index rises by 0.1536 from 656 to 486 nm, for an Abbe number of 7.0, which doesn't count, since the crystal absorbs at or near those wavelengths.", "Sunlight (AM1.5G) offers 4.4 mA/cm² above the band gap of 2.66 eV, of which a film 500 nm thick on a mirror, with no reflection at its front, absorbs 3.5. With only the radiative loss of a perfect absorber with that gap, a film's efficiency would be 7.6%.", "The remaining notes are on the crystal's structure and ground state.", "In our tests on crystals of molecules, so narrow a gap in r²SCAN+rVV10 was typically 25 to 40% narrower than HSE06's, which may itself be too narrow."]}, "run_times": {"this_property": ["HSE06 single point with band energies (24 atoms, 20 k-points, bands at 7 k-points): 22 s on 32 vCPUs (AMD EPYC).", "r²SCAN+rVV10 single point with independent-particle optics (24 atoms, 24 k-points, 186 bands, k·p interpolation between the k-points): 42 s on 16 vCPUs (AMD EPYC).", "r²SCAN+rVV10 single point with independent-particle optics (24 atoms, 24 k-points, 1 k-point for the optics, 43 empty bands): 17 s on 16 vCPUs (AMD EPYC).", "Together these used 27 vCPU-minutes."]}}